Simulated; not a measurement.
{"formula": "Cs2Au2Se3", "space_group": "C2/c", "property": "Bader charges", "method": {"name": "r²SCAN+rVV10, with Bader's analysis of the density", "program": "our DFT code", "known_error": "In our tests on over 100 crystals, our DFT code's and VASP's mean charges of an element differed by 0.01 e in the median, and by about 0.3 e at most, in perchlorates, where our DFT code's match a calculation with all the electrons."}, "notes": ["Sites are numbered by element in the order of the structure's list, and are given only where an element's atoms differ by 0.05 e or more.", "A Bader charge is not an oxidation state: in a salt it's usually smaller, and in an alloy it also counts how the atoms share the space.", "Our own script averages the atoms' charges, and gives any maximum of the density on a bond between two like atoms of a non-metal or metalloid to those atoms.", "The values leave out spin–orbit coupling.", "The remaining notes are on the crystal's structure and ground state.", "The gap in r²SCAN+rVV10 is typically 20 to 30% too narrow, by our tests."], "values": {"mean_charges_e": {"Cs": 0.8, "Au": -0.14, "Se": -0.44}, "charges_of_unlike_sites_e": {"Se1": -0.52, "Se2": -0.4}, "mean_basin_volumes_Å3": {"Cs": 37.9, "Au": 29.1, "Se": 32.4}}, "structure": {"cell": {"a": 9.66, "b": 13.333, "c": 7.178, "beta": 89.56}, "sites": [["Cs", "8f", 0.2282, 0.3929, 0.1353], ["Au", "8f", 0.0664, 0.2021, 0.4566], ["Se", "4e", 0, 0.0675, 0.25], ["Se", "8f", 0.1107, 0.3413, 0.6654]], "relaxed_in": "r²SCAN+rVV10", "starting_structure": "a measured one from the Crystallography Open Database"}, "ground_state": {"method": "r²SCAN+rVV10", "program": "our DFT code", "energy_above_hull_meV_per_atom": 10, "magnetic_order": "none"}, "run_times": {"this_property": ["Our DFT code, r²SCAN+rVV10 single point with Bader charges (14 atoms, 90 k-points): 25 s on 16 vCPUs (AMD EPYC)."]}}